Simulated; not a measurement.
{"formula": "CsGeI3", "space_group": "R3m", "property": "relaxed structure and ground state", "method": {"name": "revPBE+D3", "program": "dft", "in_general": "The crystal is relaxed with density functional theory in a plane-wave PAW code, using revPBE+D3, with spin. That is revPBE, a GGA functional, with the D3(BJ) correction for dispersion forces. DFT starts from a learned potential's guess (PET-MAD or PET-OMat) where that lies near the starting structure, and from the starting structure too where the guess goes far. A few collinear magnetic orders are tried wherever a moment survives, and the relaxation keeps the starting symmetry unless such an order lowers it. All this is at 0 K, for perfectly ordered crystals, without zero-point energy, spin–orbit coupling or a Hubbard U.", "caveats": ["Spin–orbit coupling, which is left out, may narrow this gap. In our tests on 207 iodides, pooled over methods from PBE and r²SCAN to hybrids and G₀W₀, it took 0.2 eV off the gap in the median, and up to 0.5."]}, "values": {"volume_Å3_per_atom": 42.33, "density_g_per_cm3": 4.6, "formation_energy_eV_per_atom": -0.851, "band_gap_eV": 0.75, "least_direct_gap_eV": 0.75, "magnetic_order": "none"}, "structure": {"cell": {"a": 8.363, "c": 10.484}, "sites": [["Cs", "3a", 0, 0, 0], ["Ge", "3a", 0, 0, 0.4722], ["I", "9b", 0.1667, 0.8333, 0.337]], "relaxed_in": "revPBE+D3", "starting_structure": "a measured one from the Crystallography Open Database", "before_relaxation": {"space_group": "R3m", "cell": {"a": 8.358, "c": 10.61}, "sites": [["Cs", "3a", 0, 0, 0], ["Ge", "3a", 0, 0, 0.4706], ["I", "9b", 0.1639, 0.8361, 0.3391]]}}, "measured": ["Measured at an unlisted temperature: a = 8.358 Å and c = 10.610 Å (Stoumpos et al., Journal of the American Chemical Society, 2015; COD 4123710). The relaxed volume is 1.1% smaller. In the measured cell, the relaxed fractional coordinates put every atom within 0.05 Å of its measured place."], "notes_on_the_results": {"notes": ["Relaxed CsGeI₃: space group R3m, 5 atoms in the primitive cell, 42.33 Å³ per atom, 4.60 g/cm³", "Neighbours: Cs has 12 I (6 at 4.18, 3 at 4.22 and 3 at 4.28 Å) [CsI₁₂ cuboctahedron]. Ge has 6 I (3 at 2.80 and 3 at 3.18 Å). I has 2 Ge at 2.80 and 3.18 Å (170° apart) and 4 Cs (2 at 4.18, 1 at 4.22 and 1 at 4.28 Å).", "Formation energy: −0.851 eV per atom, from bcc Cs (space group Im-3m), Ge (space group Fd-3m) and solid I₂ (space group Cmce).", "Magnetism: no moments survive from a start with parallel spins.", "Band gap (revPBE+D3): 0.75 eV, direct, at the zone-boundary point k = (0, 0, 1.5). Spin–orbit coupling, which is left out, may narrow this gap. In our tests on 207 iodides, pooled over methods from PBE and r²SCAN to hybrids and G₀W₀, it took 0.2 eV off the gap in the median, and up to 0.5. Here k is in the reciprocal axes of the conventional cell."]}, "run_times": {"this_calculation": ["revPBE+D3 single point (5 atoms, 54 k-points, spin-polarised): 12 s on 4 vCPUs (Intel Xeon).", "revPBE+D3 relaxation, 2 runs (5 atoms): 41 s (108 k-points, 8 steps) and 62 s (196 k-points, 7 steps) on 4 vCPUs (Intel Xeon).", "revPBE+D3 single point with band energies, 3 runs (5 atoms, 108 k-points): from 7 s (bands at 4 k-points) to 28 s (bands at 101 k-points) on 4 vCPUs (Intel Xeon), summing to 45 s.", "s-dftd3, D3 dispersion energies at several volumes (5 atoms): 1 s on 4 vCPUs (AMD EPYC).", "Together these used 11 vCPU-minutes."]}}